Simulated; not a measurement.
{"formula": "ScTi5Pd6", "space_group": "Immm", "property": "electric field gradients and quadrupole couplings", "method": {"name": "r²SCAN", "program": "our DFT code", "known_error": "In our tests on 74 crystals, none a known magnet or with a U, 83 quadrupole couplings lay typically 10% from the measured ones, but small ones can be far off, and in four salts with nearly degenerate d orbitals Fe's Mössbauer splittings were mostly 1.6 to 3 times too large."}, "notes": ["The gradients are for atoms at rest. Vzz is the tensor's principal value of largest size. A coupling is the size of eQVzz/h, for the isotope's tabulated quadrupole moment Q (Stone, IAEA, INDC(NDS)-0833, 2021). A site's number counts its element's sites in the structure's order.", "The gradients are those of the magnetic state, whose order, uneven filling of the orbitals or slight distortion can give a site a gradient or an asymmetry that the structure's symmetry forbids. Where it makes a site's atoms differ, the largest is given. An NQR line leaves out the hyperfine field of that order, which would split it.", "The remaining notes are on the crystal's structure and ground state.", "r²SCAN can give a metal moments that are too large, or that the real one lacks, and can choose the wrong order."], "caution": "Some of these results are doubtful; see the notes after them.", "values": {"sites": {"Sc": {"Vzz_1e21_V_per_m2": 0.41, "asymmetry": 0.11, "Vzz_axis": "along c", "isotope": "45Sc", "quadrupole_coupling_size_MHz": 2.2, "highest_NQR_line_MHz": 0.472}, "Ti1": {"Vzz_1e21_V_per_m2": -0.69, "asymmetry": 0.95, "isotope": "49Ti", "quadrupole_coupling_size_MHz": 4.14, "highest_NQR_line_MHz": 0.801}, "Ti2": {"Vzz_1e21_V_per_m2": -0.33, "asymmetry": 0.28, "isotope": "49Ti", "quadrupole_coupling_size_MHz": 1.94, "highest_NQR_line_MHz": 0.413}, "Ti3": {"Vzz_1e21_V_per_m2": -1.17, "asymmetry": 0.71, "isotope": "49Ti", "quadrupole_coupling_size_MHz": 7.0, "highest_NQR_line_MHz": 1.42}, "Pd1": {"Vzz_1e21_V_per_m2": 2.05, "asymmetry": 0.97, "isotope": "105Pd", "quadrupole_coupling_size_MHz": 32.7, "highest_NQR_line_MHz": 8.68}, "Pd2": {"Vzz_1e21_V_per_m2": 4.52, "asymmetry": 0.4, "isotope": "105Pd", "quadrupole_coupling_size_MHz": 72.2, "highest_NQR_line_MHz": 21.0}}}, "structure": {"cell": {"a": 4.109, "b": 7.562, "c": 12.259}, "sites": [["Sc", "2a", 0, 0, 0], ["Ti", "2d", 0.5, 0, 0.5], ["Ti", "4i", 0, 0, 0.3403], ["Ti", "4j", 0.5, 0, 0.1832], ["Pd", "4h", 0, 0.2579, 0.5], ["Pd", "8l", 0, 0.2433, 0.1678]], "relaxed_in": "r²SCAN", "starting_structure": "a calculated one from the Alexandria database"}, "ground_state": {"method": "r²SCAN", "program": "our DFT code", "energy_above_hull_meV_per_atom": 46, "magnetic_order": "antiferromagnetic", "kind_of_order_is_decided_in_this_method": false}, "notes_on_the_results": {"notes": ["The gradient at Pd1 and Pd2 is what is left of large parts that cancel. In our repeats of gradients over 0.3 × 10²¹ V/m² that passed our other checks, our DFT code's and VASP's sizes differed by over a quarter at 3 of 36 sites of Pd and 12 of 55 of Pt.", "At Ti1, Ti2, Ti3, Pd1 and Pd2, a coarser mesh of k-points may change the gradient by up to a quarter, or by 0.04 × 10²¹ V/m² where it is small.", "Where the asymmetry is near 1, Vzz's sign and axis say little.", "The remaining notes are on the crystal's structure and ground state.", "The magnetic order is undecided, since the lowest states are too close to rank with confidence."]}, "run_times": {"this_property": ["Our DFT code, r²SCAN single point with electric field gradients, 2 runs (24 atoms, spin-polarised): 42 s (240 k-points) and 2.4 min (480 k-points) on 16 vCPUs."]}}